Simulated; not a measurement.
{"formula": "Zr3SiO8", "space_group": "I-42m", "property": "lattice thermal conductivity", "of": {"temperature_K": 600}, "method": {"name": "the phonons' Boltzmann equation by relaxation times, with three-phonon and isotope scattering, and wave-like tunnelling between branches, on forces from r²SCAN", "program": "The DFT code and phono3py 4.13, with our own scripts for the force constants", "known_error": "In our tests near 300 K, some in PBEsol, crystals that were too anharmonic for this method or had imaginary modes came out at 0.3 to 4 times the measured value."}, "notes": ["The crystal is taken as perfectly ordered, and any mixing of its elements on one kind of site, as in a solid solution, would usually lower the conductivity, and greatly if their masses differ widely.", "Wavevectors q are in the reciprocal axes of the conventional cell.", "The remaining notes are on the crystal's structure and ground state.", "The gap in r²SCAN is typically 20 to 30% too narrow, by our tests."], "caution": "Some of these results are doubtful; see the notes after them.", "structure": {"cell": {"a": 4.966, "c": 10.455}, "sites": [["Zr", "2a", 0, 0, 0], ["Zr", "4d", 0, 0.5, 0.25], ["Si", "2b", 0, 0, 0.5], ["O", "8i", 0.1893, 0.1893, 0.1613], ["O", "8i", 0.201, 0.201, 0.4161]], "relaxed_in": "r²SCAN", "starting_structure": "a calculated one from the Open Quantum Materials Database"}, "values": {"conductivity_W_per_m_K": null}, "ground_state": {"method": "r²SCAN", "program": "dft", "energy_above_hull_meV_per_atom": 47, "magnetic_order": "none"}, "notes_on_the_results": {"notes": ["The conductivity isn't settled, since the fitted force constants give imaginary phonons, among them one of 18i cm⁻¹ at q = (0, 0, 1/2) (in the Brillouin zone of I-42m), with 63% of its kinetic energy on Zr and 31% on O, so the crystal may be unstable at 0 K in this method, though the error from the fit or the k-points can be as large in a soft mode.", "With the imaginary modes simply left out, phono3py gives 2.9 W/(m K) at 600 K, as a mean over directions, with principal values from 2.6 to 3.0. That is by relaxation times and tunnelling, and without four-phonon scattering. It may be far off, and counts as no value. In our test in DFT, five real crystals with modes of up to 110i cm⁻¹ came out at 0.3 to 1.9 times their measured conductivities.", "A separate calculation of its harmonic spectrum, by frozen waves, found no imaginary mode at its own wavevectors."]}, "run_times": {"this_property": ["Drawing of randomly displaced supercells: 2 s on 4 vCPUs (Intel Xeon).", "r²SCAN single point, 38 runs: from 6 s to 12 s (both of those: 60 atoms, 2×2×2 k-mesh) on 16 vCPUs (AMD EPYC), summing to 5.8 min.", "r²SCAN single point, 84 runs: from 10 s (36 atoms, 6 k-points) to 33 s (60 atoms, 6 k-points) on 4 vCPUs, summing to 25 min.", "r²SCAN DFPT permittivity and Born charges with their ground state (12 atoms, 75 k-points, 75-point k-mesh for the density and further k-points of its own for the field's response): 15 s on 4 vCPUs (AMD EPYC 9R45).", "phono3py, harmonic phonons, after a fit of force constants to given forces (12 atoms, 810 q-points): 47 s on 16 vCPUs (AMD EPYC).", "phono3py, phonon Boltzmann transport by relaxation times with three-phonon scattering, after a fit of force constants to given forces (12 atoms, 810 q-points): 2.0 min on 16 vCPUs (AMD EPYC).", "Together these used 3.9 vCPU-hours."]}}